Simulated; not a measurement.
{"formula": "PaCrAl", "space_group": "C2/m", "property": "relaxed structure and formation energy", "method": {"name": "r²SCAN", "program": "dft", "known_error": "On compounds of Pa to Cm in our tests, with or without rVV10, it missed over 50 measured formation enthalpies by 0.07 to 0.08 eV per atom and 147 volumes by 2.2% on average. Its competing phases and elements may have used any of our builds. Put on one zero, their energies agreed within 0.13 meV per atom in nine of ten, but about one magnetic run in fifty ended in another state."}, "notes": ["A learned potential took the relaxation's first steps, and DFT finished it. No distortion of lower symmetry was looked for, except any that an order of spins or orbitals brings, so the crystal may be unstable against one.", "The values with spin–orbit coupling rest on a further run, with no atom moved. All the others leave it out. With Pa to Cm we haven't tested the coupling's effect on the formation energy against measurement, and it can differ much between functionals and between programs.", "The hull is built from a list of measured and predicted phases of these elements, in the same method. Most of those were relaxed by a learned potential and then loosely by DFT, which in a few left the potential's cell as it was.", "In our tests the cohesive energies of 22 transition metals missed by 0.4 eV per atom on average, and a compound carries its elements' errors in proportion.", "In our tests the cohesive energies of Th to Cm missed by up to 1 eV per atom.", "The states at the Fermi level are averaged over about 0.1 eV.", "Our list of phases has no other structure of this formula, so none was compared.", "Few compounds of Pa have been made, so a missing competing phase is likelier than usual.", "r²SCAN puts the magnetic metals Cr, Fe and Co too low in energy beside many of their compounds, so one that has been made can seem unstable, most of all where that element is among its competing phases. In our tests, the formation energies of CoSb, Co₂P, Zr₂Co, HfCo₂, FeGe, FeSi and Cr₃Si lay about 0.1 to 0.2 eV per atom above measured ones, but those of Pt's alloys with Cr or Fe (CrPt₃, FePt, FePt₃ and Fe₃Pt) lay about as far below.", "Protactinium has no stable isotope, so this crystal is radioactive.", "DFT can miss strong correlation in the 5f bands of protactinium, so the real states at the Fermi level may be quite different."], "structure": {"cell": {"a": 10.832, "b": 4.525, "c": 4.642, "beta": 101.5}, "sites": [["Pa", "4i", 0.1321, 0, 0.3048], ["Cr", "4i", 0.1921, 0, 0.8751], ["Al", "4i", 0.4215, 0, 0.2135]], "relaxed_in": "r²SCAN", "before_relaxation": {"source": "a calculated one from the Open Quantum Materials Database", "space_group": "C2/m", "cell": {"a": 10.736, "b": 4.571, "c": 4.664, "beta": 103.45}, "sites": [["Pa", "4i", 0.1297, 0, 0.3121], ["Cr", "4i", 0.1899, 0, 0.8586], ["Al", "4i", 0.4207, 0, 0.2097]]}}, "values": {"formation_energy_eV_per_atom": -0.082, "energy_above_hull_meV_per_atom": 106, "cohesive_energy_eV_per_atom": 4.57, "band_gap_eV": 0.0, "states_at_fermi_level_per_eV_per_atom": 0.84, "unenhanced_sommerfeld_coefficient_mJ_per_K2_per_mol_of_atoms": 1.98, "density_g_per_cm3": 9.24, "volume_Å3_per_atom": 18.58, "magnetic_order": "none", "formation_energy_with_spin_orbit_eV_per_atom": -0.085, "band_gap_with_spin_orbit_eV": 0.0, "states_at_fermi_level_with_spin_orbit_per_eV_per_atom": 0.83, "dimensions_of_bonding": 3, "is_polar": false, "nearest_neighbours_Å": {"Pa–Cr": 2.22, "Cr–Al": 2.57}, "neighbours": {"Pa": "5 Cr (1 at 2.22, 1 at 2.60 and 3 at 3.17 to 3.44 Å, the nearest two 149° apart), 7 Al at 3.18 to 3.31 Å and 4 Pa (1 at 3.60, 2 at 3.62 and 1 at 3.68 Å)", "Cr": "5 Pa (1 at 2.22, 1 at 2.60 and 3 at 3.17 to 3.44 Å), 3 Al (2 at 2.57 and 1 at 2.66 Å) and 2 Cr at 2.73 Å", "Al": "3 Cr (2 at 2.57 and 1 at 2.66 Å), 2 Al at 2.86 Å and 7 Pa at 3.18 to 3.31 Å"}, "lowest_mixture_of_other_formulas": [{"formula": "Cr4Al", "space_group": "I4/m", "share_of_atoms": 0.417, "formation_energy_eV_per_atom": -0.113, "structure_is_from": "Alexandria"}, {"formula": "Pa4Al", "space_group": "I4/m", "share_of_atoms": 0.298, "formation_energy_eV_per_atom": -0.144, "structure_is_by_analogy": true}, {"formula": "PaAl2", "space_group": "P6_3/mmc", "share_of_atoms": 0.286, "formation_energy_eV_per_atom": -0.341, "structure_is_by_analogy": true}], "energy_above_that_mixture_meV_per_atom": 106}, "notes_on_the_results": {"notes": ["The formation energy is relative to tetragonal Pa, antiferromagnetic bcc Cr and fcc Al.", "The relaxed crystal is itself among the listed phases, one from OQMD.", "No lower state came from starting with parallel or opposed spins."]}, "run_times": {"relaxation_and_ground_state": ["The learned potential PET-OMat, first guess at the structure, which DFT may not use (6 atoms): 11 s on 4 vCPUs (AMD EPYC).", "r²SCAN single point, 11 runs (6 atoms): from 6 s (100 k-points, spin-polarised) to 14 s (864 k-points) on 4 vCPUs (AMD EPYC), summing to 1.9 min.", "r²SCAN single point, 10 runs (12 atoms, spin-polarised, light settings): from 12 s to 26 s (both of those: 160 k-points) on 16 vCPUs (Intel Xeon), summing to 2.8 min.", "r²SCAN relaxation, 5 runs: from 18 s (6 atoms, 384 k-points, 10 steps) to 65 s (6 atoms, 336 k-points, spin-polarised, 11 steps) on 16 vCPUs (Intel Xeon), summing to 3.8 min.", "r²SCAN single point with band energies (6 atoms, 420 k-points, bands at 578 k-points): 11 s on 16 vCPUs (Intel Xeon).", "r²SCAN single point with density of states (6 atoms, 192 k-points, 1,536-point k-mesh for the density of states): 10 s on 16 vCPUs (Intel Xeon).", "r²SCAN+SOC single point with density of states (6 atoms, 192 k-points, 1,536-point k-mesh for the density of states): 30 s on 16 vCPUs (Intel Xeon).", "Together these used 2.1 vCPU-hours."]}}